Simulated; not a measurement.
{"formula": "BaY2Si2O7F2", "space_group": "P-1", "property": "point defect", "of": {"defect": "Ba vacancy"}, "method": {"name": "r²SCAN supercell at one k-point, searched from several starting structures in PBEsol, corrected for its size, and set against HSE06's band edges", "program": "VASP 6.6.1, with our DFT code for the band edges and the permittivity, and pydefect 0.10.1 for the correction", "known_error": "This sort of defect wasn't checked systematically, but donors' levels deeper than 0.1 eV were 0.4 eV from measured ones on average, and anion vacancies' 0.6 eV, and localised holes were up to 0.8 eV too deep; formation energies were 0.5 eV off for Schottky and Frenkel pairs, nearly all in halides, and a like calculation of neutral oxygen vacancies was 0.8 eV off."}, "notes": ["Charges from +2 to −2 were calculated, in a supercell of 84 atoms whose images lie 10.0 Å apart. There, at one mean-value k-point, away from Γ, VASP relaxed 51 defect structures with PBEsol, and then, with r²SCAN, the best at each charge that the defect held. A relaxation stops, often at its first step in the second functional, once it is predicted to gain under 4 meV more in the first or 8 meV in the second, and that gain is counted. One that runs out of steps may have up to 50 meV left. The size correction (after Kumagai and Oba) uses a static permittivity of 9.1 to 10.8 by axis.", "The remaining notes are on the crystal's structure and ground state.", "The gap in r²SCAN is typically 20 to 30% too narrow, by our tests."], "caution": "Some of these results are doubtful; see the notes after them.", "values": {"host_band_gap_eV": 6.93, "stable_charges": null, "transition_levels": [{"charges": "0/-1", "above_valence_band_eV": null, "below_conduction_band_eV": null}, {"charges": "-1/-2", "above_valence_band_eV": 2.0, "below_conduction_band_eV": 4.93, "kind": "hole localised at the defect"}], "formation_energy_with_fermi_level_at_valence_band_top_eV": {"+2": 3.94, "0": null, "-1": 5.26, "-2": 7.26}, "formation_energy_with_fermi_level_in_mid_gap_eV": 0.33, "growth_for_these_energies": {"favours_the_defect": "most", "chemical_potentials_from_elements_at_0_K_eV": {"Ba": -6.35}, "in_equilibrium_with": ["O₂ gas at 1000 K and 1 bar", "solid Ba₄Y₃F₁₇ from the Materials Project", "solid SiO₂ from the Materials Project", "solid Y₃Si₃O₁₀F from the Materials Project"]}, "opposite_growth": {"chemical_potentials_from_elements_at_0_K_eV": {"Ba": -2.07}, "in_equilibrium_with": ["elemental Si", "solid Y₂SiO₅ from the Materials Project", "solid BaY₂Si₃O₁₀ from the Materials Project", "solid BaF₂ from the Materials Project"], "adds_to_formation_energy_eV": 4.28}, "unpaired_electrons": {"-1": 1, "-2": 0}, "capture_of_a_carrier": {"charge_before": -1, "captures": "electron", "zero_phonon_line_eV": 4.93, "relaxation_energy_eV": 1.27, "mean_phonon_energy_meV": 71, "huang_rhys_factor": 18.1, "classical_barrier_to_nonradiative_capture_eV": 2.63, "emission_peak_if_radiative_eV": 3.66, "emission_width_at_300_K_eV": 0.75}}, "structure": {"cell": {"a": 5.168, "b": 6.842, "c": 11.744, "alpha": 92.96, "beta": 102.14, "gamma": 111.48}, "sites": [["Ba", "2i", 0.094, 0.3803, 0.2497], ["Y", "2i", 0.1729, 0.2017, 0.624], ["Y", "2i", 0.3166, 0.1948, 0.9559], ["Si", "2i", 0.2722, 0.9321, 0.218], ["Si", "2i", 0.372, 0.7516, 0.5656], ["O", "2i", 0.0215, 0.2737, 0.7909], ["O", "2i", 0.1272, 0.8534, 0.5558], ["O", "2i", 0.1722, 0.0587, 0.1168], ["O", "2i", 0.2942, 0.554, 0.6399], ["O", "2i", 0.3171, 0.0689, 0.3476], ["O", "2i", 0.4253, 0.7027, 0.4395], ["O", "2i", 0.448, 0.1183, 0.7846], ["F", "2i", 0.2862, 0.8261, 0.9457], ["F", "2i", 0.346, 0.4817, 0.0705]], "relaxed_in": "r²SCAN", "starting_structure": "a measured one from the Crystallography Open Database"}, "ground_state": {"method": "r²SCAN", "program": "our DFT code", "energy_above_hull_meV_per_atom": 0, "magnetic_order": "none"}, "notes_on_the_results": {"notes": ["Aligned by the mean electrostatic potential, HSE06's valence-band top lies 0.81 eV below r²SCAN's, and its conduction-band bottom 0.28 eV above r²SCAN's, whose gap is 5.84 eV with the supercell's settings. Unless it is said below, a deep level stays put while those edges move, so its depth changes by that edge's shift.", "The level (0/−1) isn't given: a further hole may well be held like the one before it, but this method can't show how deeply. At the level (−1/−2) the hole is localised on a single O (one with 1 Ba, 1 Si and 1 Y neighbours). Its energy is taken from the orbital that it empties, in the distorted cell with that orbital filled, since r²SCAN would spread it out, and moves with the valence-band top from r²SCAN to HSE06.", "At a charge of −2, its 2 nearest F (at first 2.62 to 2.69 Å away) move about 0.1 Å outwards, and its 7 nearest O (at first 2.69 to 3.04 Å away) move about 0.1 Å outwards. At a charge of +2, one O atom nearby moves 2.2 Å, and then has 2 O at 1.46 to 1.49 Å. At a charge of −1 the defect has the localised hole. 74% of its orbital is on one O, with 17% in all on two more O nearby. The first O's bond to Si, of 1.60 Å, lengthens by 0.07 Å, its bond to Y, of 2.17 Å, lengthens by 0.16 Å, and its bond to Ba, of 2.89 Å, lengthens by 0.19 Å.", "At a charge of 0 it or the atoms near it can rearrange, but the best such structure that was found misses being stable by 0.46 eV where it comes nearest: one O atom nearby moves 1.9 Å, and then has 1 O at 1.48 Å and 1 Si at 1.71 Å, while one other O atom moves 1.7 Å towards the site.", "At a charge of −1 the defect can capture an electron from the conduction-band bottom, which frees 4.93 eV. The atoms then move, by 2.8 amu^½ Å in mass-weighted distance, and give 1.27 eV to phonons, so the emission peaks at 3.66 eV. Of that relaxation, 0.37 eV is the correction for the cell's size, mostly for the ions' polarisation beyond it. The motion and its forces are only those within the cell. By the forces that set off that motion, the phonons' mean energy is 71 meV, and so the Huang–Rhys factor is 18. That makes the band 0.71 eV wide at half its height in the cold, and 0.75 eV at 300 K. The two states' parabolas cross 2.6 eV up, which is the classical barrier to capture without light. Any error in HSE06's gap passes into these energies. Stiff modes rule the phonons' mean energy, so the Huang–Rhys factor is a lower bound. The electron is taken from its band's edge, though by this method it first traps itself in this crystal, by 0.59 eV, which would lower the zero-phonon line by as much. In our tests in GaN, this method's emission peaks were 0.15 to 0.9 eV too low.", "At a charge of +2 and 0 at least one starting structure didn't settle, or rearranged the whole cell, and is left out. At a charge of 0 or above, the vacancy's holes can bond the anions around it in many ways. So further starting structures brought those anions together, or moved one towards the empty site. The most promising new structures, if any, were also relaxed in r²SCAN, and count where it finds them clearly lower. A still lower one isn't ruled out.", "These further numbers aren't settled. By r²SCAN's own states, at +2, +1, 0 and −2, without the trapped one, (+1/0) lies 0.77 eV above the valence-band top, and (0/−2) lies 0.99 eV above the valence-band top.", "By this method a hole also traps itself in the perfect crystal, by 0.94 eV, so no more than the rest of its depth binds it to the defect. Whether a charge more positive than 0 is stable isn't known, since that turns on an energy that this method can't give.", "These numbers aren't settled, and are only for information. The charges that came out stable are +2, −1 and −2. With the Fermi level at the valence-band top, the formation energy came out at 4.52 eV at a charge of +1 and 5.02 eV or less at 0. A bound isn't a run's energy, but that of the next charge with a weakly bound carrier added. Counted from the valence-band top, the runs put the level (+2/−1) at 0.44 eV.", "F₂ and O₂ are taken as no richer than at 1000 K and 1 bar, and all else is at 0 K. With the Fermi level less than 3.30 eV below the conduction-band bottom its energy is below zero, so it would form until it had pushed the Fermi level back.", "Only the nearest neighbours are listed, so longer bonds may be left out. HSE06 often makes so wide a gap too narrow, by a few tenths of an eV or, in the widest, by over 2 eV, so levels may lie further from one edge or both than is given, and one just inside the true gap may be missed. The edges' error also passes into the formation energies of charged states, and of those with a shallow or localised carrier."]}, "run_times": {"this_property": ["Our DFT code, r²SCAN single point (28 atoms, 30 k-points): 21 s on 4 vCPUs (Intel Xeon Platinum 8488C).", "Our DFT code, HSE06 single point with band energies (28 atoms, 18 k-points, bands at 1 k-point): 2.9 min on 16 vCPUs (AMD EPYC).", "Our DFT code, r²SCAN single point with band energies (28 atoms, 72 k-points, bands at 4 k-points): 14 s on 16 vCPUs (AMD EPYC).", "Our DFT code, r²SCAN DFPT Γ-point phonons, permittivity and Born charges with their ground state (28 atoms, 30 k-points, further k-points of its own for the field's response): 90 s on 16 vCPUs (AMD EPYC).", "pydefect, finite-size charge corrections, 34 runs: 2 to 4 s each on 4 vCPUs, summing to 79 s.", "Its runs, timed or not, include those on the perfect crystal, and any on an element, but not those behind its hull of competing phases."]}}